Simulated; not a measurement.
{"formula": "C13H10FNO4S", "space_group": "Pc", "property": "refractive index and optical absorption", "method": {"name": "r²SCAN+rVV10 by independent particles, moved to HSE06's gap, without excitons, local fields, phonons or spin–orbit coupling", "program": "dft", "known_error": "In our tests on three crystals of molecules or rare-gas atoms the refractive index was 6 to 9% too high, partly because their relaxed cells are denser than the measured ones."}, "notes": ["Local fields, which are strong in a molecule or a molecular ion, would lower the index most along its bonds, and can halve the birefringence, though they hardly changed a carbonate's.", "The onsets rest on HSE06's gap, which is too narrow in such crystals, and leave out excitons, which lower a real edge and so take back much of that error, or reverse it. In our two tests, that gap lay 0.3 and 0.4 eV above the measured edge of absorption.", "Coordinates of k are in the reciprocal axes of the conventional cell.", "The remaining notes are on the crystal's structure and ground state.", "In a crystal of molecules, the gap in r²SCAN+rVV10 was typically 35 to 45% narrower than by G₀W₀ in our tests."], "values": {"refractive_index_at_long_wavelengths": 1.81, "electronic_permittivity": 3.27, "refractive_index_at_589_nm": 1.87, "refractive_index_at_589_nm_by_polarisation": {"at 21° from c": 1.68, "along b": 1.83, "at 20° from a": 2.07}, "birefringence_at_long_wavelengths": 0.329, "birefringence_at_589_nm": 0.393, "abbe_number": 17, "onset_of_direct_absorption_at_1_per_μm_eV": 3.76, "onset_above_band_gap_eV": 0.04, "onset_of_direct_absorption_at_10_per_μm_eV": 3.87, "direct_absorption_at_589_nm_per_μm": 0, "efficiency_of_an_ideal_solar_cell_0.5_μm_thick_by_direct_absorption_percent": 0.4}, "structure": {"cell": {"a": 12.962, "b": 5.214, "c": 8.741, "beta": 91.33}, "sites": [["C", "2a", 0, 0.0104, 0], ["C", "2a", 0.0029, 0.3703, 0.6614], ["C", "2a", 0.0992, 0.0447, 0.4542], ["C", "2a", 0.1024, 0.422, 0.6154], ["C", "2a", 0.1515, 0.2585, 0.5131], ["C", "2a", 0.2614, 0.3033, 0.4745], ["C", "2a", 0.4679, 0.2068, 0.558], ["C", "2a", 0.5124, 0.0414, 0.453], ["C", "2a", 0.5208, 0.4188, 0.6173], ["C", "2a", 0.6121, 0.0877, 0.406], ["C", "2a", 0.6209, 0.4651, 0.5717], ["C", "2a", 0.6637, 0.2986, 0.4669], ["C", "2a", 0.9543, 0.1512, 0.6049], ["H", "2a", 0.1378, 0.0811, 0.8748], ["H", "2a", 0.1433, 0.4111, 0.159], ["H", "2a", 0.2835, 0.5048, 0.4803], ["H", "2a", 0.2822, 0.2224, 0.3642], ["H", "2a", 0.4693, 0.1229, 0.9107], ["H", "2a", 0.4839, 0.4553, 0.1982], ["H", "2a", 0.6511, 0.0376, 0.8271], ["H", "2a", 0.6661, 0.3753, 0.1156], ["H", "2a", 0.9579, 0.1764, 0.9585], ["H", "2a", 0.9631, 0.4942, 0.7401], ["O", "2a", 0.3224, 0.1283, 0.1092], ["O", "2a", 0.3257, 0.2725, 0.7614], ["O", "2a", 0.8126, 0.2272, 0.7528], ["O", "2a", 0.8128, 0.1162, 0.1132], ["N", "2a", 0.8525, 0.0829, 0.6605], ["S", "2a", 0.3414, 0.1455, 0.6166], ["F", "2a", 0.7607, 0.3422, 0.4237]], "relaxed_in": "r²SCAN+rVV10", "starting_structure": "a measured one from the Crystallography Open Database"}, "ground_state": {"method": "r²SCAN+rVV10", "program": "dft", "energy_above_hull_meV_per_atom": 367, "magnetic_order": "none"}, "notes_on_the_results": {"notes": ["Every transition is moved up by 0.84 eV, which makes the least direct gap 3.76 eV, as in HSE06. The band gap in HSE06 is 3.72 eV, and without phonons nothing is absorbed between the two. The calculated cell is nearly 2 copies of a smaller one, whose bands it folds together, so the least direct gap here may be an indirect gap of that smaller cell.", "The transition across r²SCAN+rVV10's least direct gap, at a point near k = (0, 0.5, 0.25) in this cell's folded zone, is weak: its Kane energy 2|p|²/m is 0.56 eV, as a mean over polarisations. That is summed over the 2 transitions within about 0.03 eV of the lowest. The first transition at that point whose mean Kane energy is 1 eV or more lies 1.58 eV higher.", "Some polarisation reaches 1 per μm at 3.76 eV, and at 3.95 eV all of them do, a spread of 0.19 eV. The first polarisation lies at 9° from a and the last along b, 90° apart.", "Up to 11 eV, the mean ε₂, smoothed by 0.1 eV, has peaks of 2.8 at 4.4 eV, 4.1 at 5.5 eV and 5.1 at 6.3 eV."]}, "run_times": {"this_property": ["HSE06 single point with band energies (60 atoms, 18 k-points, bands at 8 k-points): 68 s on 32 vCPUs (Intel Xeon).", "r²SCAN+rVV10 single point with independent-particle optics (60 atoms, 36 k-points, 18-point k-mesh for the optics, 248 bands, k·p interpolation between the k-points): 96 s on 16 vCPUs (Intel Xeon).", "r²SCAN+rVV10 single point with independent-particle optics (60 atoms, 36 k-points, 1 k-point for the optics, 84 empty bands): 74 s on 16 vCPUs (Intel Xeon).", "Together these used 82 vCPU-minutes."]}}